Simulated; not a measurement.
{"film": "amorphous In–Ga–Zn oxide (In:Ga:Zn = 2:1:3)", "defect": "one N in place of an O", "series": "N atoms in place of O in amorphous In–Ga–Zn oxide (In:Ga:Zn = 2:1:3), from site to site", "method": "Plane-wave PAW DFT in our DFT code, at the one k-point (¼, ¼, ¼) and at the film's own fixed lattice. r²SCAN found the structures, with the middle of a smooth cutoff at 330 eV in the searches and then at 540 eV. HSE06, DD-PBE0 and HISS are single points at those structures, at 510 eV. DD-PBE0 has 1/ε∞ = 0.26 of exact exchange, by the film's calculated ε∞, and HISS is a double range-separated hybrid. An even number of electrons was relaxed without spin, and then tested for a lower magnetic state in r²SCAN, but not in the hybrids. \"HSE06, relaxed\" is no single point, but has each structure converged again in HSE06. At each charge DFT relaxed starting structures about the site. Where a first round of those gave a form of the wanted sort, with an even number of electrons, a learned potential proposed more. The lowest form of that sort was taken, which needn't be the lowest in the cell. Where hops were searched, it then settled, step by step, into any lower minimum that it reaches with its charge kept, either over less than 0.2 eV or, if that minimum is no hop away, by a way no higher than its lowest hop. The film wasn't annealed about it. At −1 it's the ion N³⁻ at the chosen O's site, or within 2.5 Å of it. At 0 that N has one hole, and at +1 it's bonded to a neighbouring O, wherever the two then lie. A lone N with two holes, or one that is bonded to several O, wasn't searched. A single hole counts as trapped if two atoms have at least 0.45 of its spin in r²SCAN, by Hirshfeld's moments. r²SCAN tends to spread a hole, and to distort the film too little about it. It may find none where a hybrid would, and the hybrids' single points may bind one too weakly. That, or a missed form, would make the correlation energy U too low. A formation energy has the Fermi level at the same method's conduction edge, counts N from ½N₂ and O from ½O₂ at rest, and has Kumagai and Oba's correction for a charge's images. A level (q/q′) is the Fermi level at which those charges' lowest forms tie. Unless they say otherwise, levels are counted from the same method's conduction edge in the perfect cell, with its atoms at rest, so a positive one is in the band. The valence edge is that cell's highest filled level, and a level under it means that the holes would rather be in the band. Two charges' forms may lie at different places, and what is calculated from both then includes the energy of that move. The edges are from a 2×2×2 mesh through Γ. Electrons that spread over more than a quarter of the atoms are the band's, and give no value. Atoms' charges and spins, lengths and harmonic wavenumbers are r²SCAN's, the last with all but the defect's own atoms held. A free energy adds the ideal gases, those atoms' modes and an O₂'s spin states, less the chosen O's three modes for each O of the film that those atoms include or replace, and no other change in the film's vibrations or edges. To see whether the glass itself had relaxed, each of r²SCAN's forms was undone and relaxed, which can miss a gain. A form one hop away wasn't, and may include one. It's the end of a hop that was recorded, and others may end lower. In, Ga and Zn count as bonded to O, F or N within 2.65, 2.35 and 2.5 Å, and to Cl within 0.35 more. Two anions are bonded within 2.1 Å, or 2.3 with Cl. A metal's count of O leaves out an added O₂. Its bond to O is broken or made if it passes that length by 0.15 Å on both sides. Coordinates are in Å from the middle of the defect's anions, or from the O that has most of a lone hole, as are a form's distances to the chosen site and to other forms. The film's change leaves out any atom that is added or taken out, with its bonds.", "film's_making": "The film is modelled by 7 cubic, periodic and stoichiometric cells of 162 atoms, with no surface and no hydrogen of their own. A learned potential cooled each from a melt, at 10 K/ps from 1,900 to 700 K, at no pressure. 3 more of this film's cells were dropped for beginning to crystallise. r²SCAN relaxed the cells to zero pressure, though a cube keeps a shear stress of about 1 GPa, and aged them: it put a vacancy (neutral, and +2) or a proton at each O, or a hydride beside each metal atom, relaxed, undid that and relaxed again, and kept any form that was over 0.04 eV lower with no O–O or metal–metal bond. A wider search can still find lower ones. A sputtered or ALD film isn't made so, and its structure may differ.", "known_errors": "At 30 sites of ten such defects in three compositions, r²SCAN's search was repeated with up to twice the starts and other random shakes. Of their 55 forms, 51 kept their energy within 0.05 eV. The other four differed by 0.3 to 0.5 eV (20 to 35% of r²SCAN's mean gap), two each way, so a search can miss a lower form. In cells four times as large, relaxed again in r²SCAN at the lower cutoff and with no new search, 55 formation energies moved by 0.13 eV, and 39 levels by 0.12 (root mean squares; both about 9% of that gap). Those of charged added O, of two holes and of two trapped electrons moved by up to 0.5. At the same structures, 16 r²SCAN levels differed in VASP by 0.04 eV, and 47 formation energies by 0.08 (root mean squares; 3 and 6% of that gap). From each method's conduction edge, 27 two-electron levels of added O, and of N, F or Cl in an O's place, lay on average 0.60 eV higher in r²SCAN than in the RPA with G₀W₀'s edge, and 0.42 higher in HSE06 (20 and 14% of G₀W₀'s gap). DD-PBE0's and HISS's differed from the RPA's by 2 and 4% of it (root mean squares).", "lab_check": "No energy or level of this defect in an amorphous film was compared with a measurement, so those and their trends with composition are unchecked. In crystals, the enthalpies of making Zn₃N₂, GaN and InN from their metals' oxides and N₂, with O₂ given off, were compared with measured ones, at 298 K and with r²SCAN's harmonic modes. HSE06's were 8% too low (0.39 eV for each N; a root mean square), which misses our bar of 0.2 eV, DD-PBE0's 8%, r²SCAN's 6% and HISS's 3%. HSE06's changes between metals were off by 22% of the measured changes, within our bar of 50%. In crystalline ZnO, the (0/−1) level's depth under the conduction edge was compared with a measured optical threshold. HSE06's was 45% too shallow (0.95 eV), which misses our bar of 0.3 eV, r²SCAN's 72%, DD-PBE0's 30% and HISS's 27%, though a threshold can overstate a level's depth. There HSE06 puts most of the neutral form's hole on N, as is observed. The level's change between oxides is unchecked. HSE06's gap of amorphous InGaZnO₄ is 21% under measured ones, and DD-PBE0's and HISS's are 8 to 9% over.", "cell": {"atoms": "In24 Ga12 Zn36 O90", "side_Å": 12.63, "film's_density_g/cm³": 6.06}, "site": "cell 2, site 161 (Ga2Zn), an O that was chosen at random, apart from its cell's others, though its defect then led to a lower form of the cell", "that_O_in_the_perfect_film": {"its_metals_(and_how_many_O_each_has)": "Ga at 1.86 Å (4 O), Zn at 1.95 Å (4 O), Ga at 1.95 Å (4 O)", "Bader_charge_e": -1.31, "electron's_potential_energy_over_the_mean_at_O_eV": -0.29, "atoms_within_3.5_Å_of_it_xyz": "O 0.00 0.00 0.00; Ga -0.41 -1.61 -0.82; Zn -1.39 1.30 -0.43; Ga 1.80 0.20 -0.74; O 2.54 -0.63 0.71; O 1.27 -0.19 -2.51; O -1.51 -2.54 0.38; O -1.49 -1.21 -2.30; O -3.09 0.08 -0.22; O 2.22 2.01 -0.85; O -0.77 2.24 -2.09; In 1.59 -0.65 2.66; O 0.84 -2.79 -1.43; In -0.65 0.51 -3.34; In -2.94 -1.26 1.41"}, "cell's_gap_eV": {"r²SCAN": 1.12, "HSE06": 2.21, "DD-PBE0": 2.99, "HISS": 3.12, "HSE06, relaxed": 2.25}, "calculated_static_permittivity_in_the_correction": 14.4, "charges": [{"charge": "+1", "starting_structures": "34", "it_is": "N bonded to an O", "bonds": ["O–N at 1.488 Å"], "its_anions": [{"atom": "O", "its_metals_(and_how_many_O_each_has)": "In at 2.18 Å (6 O), In at 2.60 Å (6 O)", "Bader_charge_e": -0.87}, {"atom": "N", "its_metals_(and_how_many_O_each_has)": "Ga at 1.91 Å (3 O), Zn at 1.94 Å (3 O), Ga at 1.98 Å (3 O)", "Bader_charge_e": -0.95}], "from_the_chosen_site_Å": 0.76, "film's_change": {"furthest_move": "O by 3.12 Å", "move_over_0.5_Å": "3 O", "bonds_broken": "2 In–O and 3 Zn–O", "bonds_made": "1 In–O and 2 Zn–O"}, "atoms_within_3.5_Å_xyz": "O -0.15 -0.10 0.72; N 0.15 0.10 -0.72; Zn -1.21 1.39 -1.21; Ga -0.19 -1.58 -1.56; Ga 2.00 0.24 -1.42; In 1.67 -0.54 1.84; O -1.29 -2.51 -0.37; O 2.79 -0.60 -0.01; In -2.56 -1.09 0.68; O -2.91 0.17 -0.99; Zn -0.46 -3.07 1.33; O -1.62 -1.71 2.49; O 2.46 1.52 1.89", "its_own_atoms'_wavenumbers_cm⁻¹": [853, 657, 604, 394, 340, 237], "highest_filled_Kohn–Sham_level,_where_it's_over_the_valence_edge_and_lies_at_the_defect,_from_the_conduction_edge_eV": {"r²SCAN": -0.93, "HSE06": -1.96, "DD-PBE0": -2.74, "HISS": -2.86, "HSE06, relaxed": -1.88}, "formation_energy_eV": {"r²SCAN": 4.6, "HSE06": 4.58, "DD-PBE0": 4.92, "HISS": 5.01, "HSE06, relaxed": 4.62}, "of_which_the_images'_correction_in_r²SCAN_eV": 0.08, "to_add_for_a_free_energy_eV": {"against": "1 bar of N₂ and 0.2 bar of O₂"}}, {"charge": "0", "starting_structures": "10, of which 3 shared their charge with a band, or had no bond to hold it and 5 trapped their charge on other atoms", "its_anions": [{"atom": "N", "its_metals_(and_how_many_O_each_has)": "Ga at 1.89 Å (3 O), Zn at 1.92 Å (3 O), Ga at 2.00 Å (4 O)", "Bader_charge_e": -1.2, "spin": 0.72}], "atoms_with_at_least_0.1_of_the_hole's_spin": [{"atom": "N", "its_metals_(and_how_many_O_each_has)": "Ga at 1.89 Å (3 O), Zn at 1.92 Å (3 O), Ga at 2.00 Å (4 O)", "Bader_charge_e": -1.2, "spin": 0.72, "is_the_defect's_own_atom": true}], "from_the_chosen_site_Å": 0.19, "film's_change": {"furthest_move": "Ga by 0.19 Å"}, "atoms_within_3.5_Å_xyz": "N 0.00 0.00 0.00; Ga -0.47 -1.70 -0.67; Zn -1.43 1.26 -0.21; Ga 1.90 0.09 -0.62; O 1.22 -0.26 -2.40; O 2.49 -0.73 0.92; O -1.58 -1.31 -2.15; O 2.21 1.95 -0.71; O -0.87 2.17 -1.95; O -1.58 -2.63 0.53; O -3.19 0.00 -0.07; O 0.77 -2.88 -1.31; In -0.73 0.42 -3.16; In 1.54 -0.73 2.87", "formation_energy_eV": {"r²SCAN": 4.5, "HSE06": 4.61, "DD-PBE0": 4.62, "HISS": 4.68}}, {"charge": "−1", "starting_structures": "34", "it_is": "a nitride ion", "its_anions": [{"atom": "N", "its_metals_(and_how_many_O_each_has)": "Ga at 1.89 Å (3 O), Zn at 1.94 Å (3 O), Ga at 1.97 Å (3 O), In at 2.25 Å (3 O)", "Bader_charge_e": -1.6}], "from_the_chosen_site_Å": 0.27, "film's_change": {"furthest_move": "O by 0.77 Å", "move_over_0.5_Å": "1 O and 1 In", "bonds_broken": "1 In–O and 1 Zn–O", "bonds_made": "1 Ga–O"}, "atoms_within_3.5_Å_xyz": "N 0.00 0.00 0.00; Ga -0.52 -1.57 -0.93; Zn -1.37 1.30 -0.44; Ga 1.63 0.31 -1.05; In 1.29 -0.52 1.77; O 2.71 -0.50 0.21; O 1.15 -0.13 -2.79; O -1.65 -2.56 0.19; O -1.59 -1.17 -2.44; O 2.13 2.11 -1.15; O -3.23 0.09 -0.38; O -0.92 2.28 -2.19; O 0.68 -2.78 -1.64; O 1.97 1.40 2.32; O 0.94 -2.44 2.28; In -3.02 -1.23 1.24", "its_own_atoms'_wavenumbers_cm⁻¹": [620, 606, 480], "formation_energy_eV": {"r²SCAN": 3.83, "HSE06": 3.59, "DD-PBE0": 3.26, "HISS": 3.39, "HSE06, relaxed": 3.56}, "of_which_the_images'_correction_in_r²SCAN_eV": 0.11, "to_add_for_a_free_energy_eV": {"against": "1 bar of N₂ and 0.2 bar of O₂", "100 °C": -0.05}}], "between_the_charges'_forms_in_r²SCAN_Å": {"+1 and 0": 0.9, "+1 and −1": 0.6, "0 and −1": 0.4}, "levels_from_the_conduction_edge_eV": {"(+1/−1)": {"r²SCAN": -0.39, "HSE06": -0.49, "DD-PBE0": -0.83, "HISS": -0.81, "HSE06, relaxed": -0.53}, "(+1/0)": {"r²SCAN": -0.11, "HSE06": 0.03, "DD-PBE0": -0.31, "HISS": -0.33}, "(0/−1)": {"r²SCAN": -0.67, "HSE06": -1.02, "DD-PBE0": -1.35, "HISS": -1.29}}, "those_levels_over_the_valence_edge_eV": {"(+1/−1)": {"r²SCAN": 0.73, "HSE06": 1.71, "DD-PBE0": 2.16, "HISS": 2.31, "HSE06, relaxed": 1.72}, "(+1/0)": {"r²SCAN": 1.01, "HSE06": 2.24, "DD-PBE0": 2.69, "HISS": 2.79}, "(0/−1)": {"r²SCAN": 0.45, "HSE06": 1.18, "DD-PBE0": 1.64, "HISS": 1.83}}, "correlation_energy_U,_the_second_electron's_level_less_the_first's_eV": {"r²SCAN": -0.56, "HSE06": -1.06, "DD-PBE0": -1.05, "HISS": -0.96}, "stablest_of_these_charges_at_the_conduction_edge,_before_any_hop": {"r²SCAN": "−1", "HSE06": "−1", "DD-PBE0": "−1", "HISS": "−1", "HSE06, relaxed": "−1"}, "those_methods_agree_on_it": true, "notes": ["Adding this defect and undoing it lowered the cell by 0.06 eV in r²SCAN, so the search began again from the lower cell, in which the chosen O may have moved, and all values are counted from that.", "At charge +1, a lower form was kept from the search before that. Its film's change may include the difference between the two cells.", "At charge 0, relaxing in HSE06 led to another structure, with a move of 0.5 Å, so that has no value.", "HSE06's relaxation of the perfect film moved an atom by 0.6 Å, so its formation energies may include a change of the film's own."], "note_on_the_runs": "A run of rough relaxations has up to four, with the time of all and the steps of the longest.", "run_times": ["rough r²SCAN relaxations of a search, in our DFT code, 76 runs (162 atoms): 84 to 2,333 s each on 4 vCPUs (AMD EPYC, Intel Xeon).", "relaxations with a learned potential, and not DFT, 4 runs (162 atoms): 6 to 8 s each on one shared H100.", "r²SCAN relaxation and single point, in our DFT code, 5 runs (162 atoms): 161 to 789 s each on 8 vCPUs (AMD EPYC, Intel Xeon).", "single points in HSE06, DD-PBE0, HISS, with the search for lower states, in our DFT code, 4 runs (162 atoms): 37 to 113 s each on one H100.", "HSE06 relaxation and single point, in our DFT code, 4 runs (162 atoms): 23 to 67 s each on one H100.", "r²SCAN force constants by finite differences, in our DFT code, 3 runs (162 atoms): 179 to 295 s each on 8 vCPUs (AMD EPYC).", "the molecule N₂ in each method, with its modes, in our DFT code (2 atoms): 130 s on 8 vCPUs (AMD EPYC).", "the molecule O₂ in each method, in our DFT code (2 atoms): 46 s on one H200.", "rough r²SCAN relaxations of a search, in our DFT code (162 atoms): 32 s on 8 vCPUs (AMD EPYC).", "single points in r²SCAN, HSE06, DD-PBE0, HISS, with the search for lower states, in our DFT code (162 atoms): 110 s on one H100.", "single points in HSE06, with the search for lower states, in our DFT code (162 atoms): 37 s on one H100."]}